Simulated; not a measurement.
{"formula": "Pb2MnI6", "space_group": "P-31m", "property": "one free layer's structure and bands, and the energy to peel it off the crystal", "method": {"name": "r²SCAN+U+rVV10 (U = 1.7 eV on Mn), with HSE06 for the gap that is marked so", "program": "dft", "known_error": "Layers with moments or a Hubbard U are all but untested against measurement, and in our tests of r²SCAN+rVV10 on others its exfoliation energies lay within the wide scatter of measurements for three crystals and 35% under the one measurement for a fourth, the gaps of 11 monolayers were on average a fifth narrower than tunnelling spectra give on a substrate (which itself narrows them), and the ionisation energies of three dichalcogenides were within 0.15 eV of the usual values on a substrate, so that with the narrow gaps their affinities came out 0.4 to 0.6 eV too large, while wide-gap BN's ionisation energy was 1.5 eV too small. Those tests were all without HSE06."}, "notes": ["The layer's gap and levels depend on the Hubbard U, and on the program: in our tests on three such layers, two programs' gaps differed by 0.03 to 0.5 eV.", "The layer's other figures leave out spin–orbit coupling.", "The free layer keeps the order of spins that it has within the crystal, though the crystal as a whole is antiferromagnetic, and no other was tried.", "The shortest contact between the crystal's layers is I–I.", "The layer was relaxed with about 14 Å of vacuum between its images, keeping its symmetry, and wasn't tested for distortions or unstable vibrations. Its cell is converged to about 0.3% by its stress, with any steps made between relaxations in fixed cells.", "The space group and the ground state are the bulk crystal's, as are the sizes of the errors in the later notes, though their warnings about the method hold for the layer too.", "The remaining notes are on the crystal's structure and ground state.", "In our tests on five chlorides and bromides, the gap in r²SCAN with a U was up to 1.5 eV too narrow.", "With spin–orbit coupling a gap in r²SCAN+U+rVV10 is usually too narrow, so it needn't be nearer the real one than the gap without.", "r²SCAN+U+rVV10 can choose the wrong magnetic order, or give one to a crystal that really has none."], "caution": "Some of these results are doubtful; see the notes after them.", "values": {"exfoliation_energy_meV_per_Å2": 11.1, "exfoliation_energy_meV_per_atom": 64, "exfoliation_energy_from_a_better_stacking_meV_per_Å2": 11.5, "layer_band_gap_eV": 3.03, "layer_gap_is_direct": false, "layer_least_direct_gap_within_one_spin_eV": 3.14, "layer_valence_top_at": "M", "layer_conduction_bottom_at": "Γ", "layer_band_gap_hse06_eV": 3.38, "layer_band_gap_with_spin_orbit_eV": 2.37, "layer_ionisation_energy_eV": 6.44, "layer_electron_affinity_eV": 3.4, "layer_magnetic_order": "ferromagnetic", "layer_net_moment_μB_per_formula_unit": 5.0, "layer_thickness_between_outermost_nuclei_Å": 3.55, "layer_strain_when_freed_percent": 0.0, "layer_spacing_in_the_crystal_Å": 6.98, "shortest_contact_between_layers_Å": 4.17}, "structure": {"free_layer": {"layer_group_in_its_standard_setting": "p-31m", "cell": {"a": 7.722, "b": 7.722, "gamma": 120.0}, "columns": ["element", "x", "y", "height_Å", "moment_within_its_sphere_μB"], "atoms": [["Pb", 0.3333, 0.6667, 0.0, 0.0], ["Pb", 0.6667, 0.3333, 0.0, 0.0], ["Mn", 0.0, 0.0, 0.0, 4.65], ["I", 0.0, 0.6951, -1.776, 0.02], ["I", 0.3049, 0.3049, -1.776, 0.02], ["I", 0.6951, 0.0, -1.776, 0.02], ["I", 0.0, 0.3049, 1.776, 0.02], ["I", 0.3049, 0.0, 1.776, 0.02], ["I", 0.6951, 0.6951, 1.776, 0.02]], "relaxed_in": "r²SCAN+U+rVV10 (U = 1.7 eV on Mn)"}, "bulk_crystal": {"cell": {"a": 7.722, "c": 6.983}, "sites": [["Pb", "2c", "1/3", "2/3", 0], ["Mn", "1a", 0, 0, 0], ["I", "6k", 0.3059, 0, 0.254]], "relaxed_in": "r²SCAN+U+rVV10 (U = 1.7 eV on Mn)", "starting_structure": "a guess, made by putting other elements into another crystal's structure, and relaxing or resizing it with learned potentials"}}, "ground_state": {"method": "r²SCAN+U+rVV10", "program": "dft", "energy_above_hull_meV_per_atom": 13, "magnetic_order": "antiferromagnetic", "kind_of_order_is_decided_in_this_method": false}, "notes_on_the_results": {"notes": ["By an estimate from runs of rigid layers, the crystal would gain 0.4 meV/Å² by sliding its layers to another stacking.", "The edges of the layer's gap belong to opposite spins.", "Where the edges lie is less sure than the gap, since other valleys may come close.", "In HSE06, by the DFT code, at the same positions and without spin–orbit coupling, the layer's gap is 3.38 eV. The crystal's gap in HSE06 is 3.24 eV.", "In the DFT code's r²SCAN+U+rVV10, the layer's gap is 2.37 eV with spin–orbit coupling and 3.03 eV without. The run with the coupling was started with the spins along the layer's normal.", "The remaining notes are on the crystal's structure and ground state.", "The magnetic order is undecided, since the lowest states are too close to rank with confidence.", "The ground state's band edges weren't searched for again with spin–orbit coupling, so its gap with that may be too wide."]}, "run_times": {"this_property": ["r²SCAN+U+rVV10 single point, 4 runs (spin-polarised): from 22 s (9 atoms, 9 k-points, cell with vacuum) to 40 s (18 atoms, 18 k-points) on 4 vCPUs (Intel Xeon), summing to 1.8 min.", "r²SCAN+U+rVV10 single point, 3 runs (18 atoms, 18 k-points, spin-polarised): 14 to 33 s each on 16 vCPUs, summing to 75 s.", "r²SCAN+U+rVV10 relaxation in a fixed cell, 2 runs (9 atoms, 9 k-points, spin-polarised, cell with vacuum, 4 steps): 9 to 11 s each on 16 vCPUs (Intel Xeon).", "r²SCAN+U+rVV10 single point with band energies, 5 runs (9 atoms, spin-polarised, cell with vacuum): from 7 s (12 k-points, bands at 9 k-points) to 45 s (9 k-points, bands at 35 k-points) on 16 vCPUs, summing to 2.8 min.", "HSE06 single point with band energies, 2 runs (12 k-points, bands at 3 k-points, spin-polarised): 74 s (9 atoms, cell with vacuum) and 79 s (18 atoms) on 32 vCPUs (Intel Xeon).", "PBEsol+U single point, 2 runs (spin-polarised): 12 s (9 atoms, 4 k-points, cell with vacuum) and 17 s (18 atoms, 2×2×2 k-mesh) on 4 vCPUs (Intel Xeon).", "HSE06 single point (9 atoms, 12 k-points, spin-polarised, cell with vacuum): 37 s on 32 vCPUs (Intel Xeon).", "HSE06 single point (18 atoms, 12 k-points, spin-polarised): 56 s on 16 vCPUs (Intel Xeon).", "r²SCAN+U+rVV10+SOC single point with band energies, 2 runs (9 atoms, 12 k-points, cell with vacuum): 16 s (bands at 9 k-points) and 36 s (with a search for the band edges over many further k-points) on 16 vCPUs.", "Together these used 3.5 vCPU-hours."]}}